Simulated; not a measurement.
{"formula": "Fr5RbF6", "space_group": "C2/m", "property": "relaxed structure and formation energy", "method": {"name": "r²SCAN", "program": "dft", "known_error": "On oxides and halides in our tests, it missed measured formation enthalpies by 0.07 eV per atom and volumes by 1% on average."}, "notes": ["A learned potential took the relaxation's first steps, and DFT finished it. No distortion of lower symmetry was looked for, except any that an order of spins or orbitals brings, so the crystal may be unstable against one.", "The values with spin–orbit coupling rest on a further run, with no atom moved. All the others leave it out.", "The hull is built from a list of measured and predicted phases of these elements, in the same method. Most of those were relaxed by a learned potential and then loosely by DFT, which in a few left the potential's cell as it was.", "A label such as Fr1 counts that element's sites, in the structure's order.", "The formation energy is relative to bcc Fr (a calculated form, as the solid has never been made), bcc Rb and F₂ molecules.", "Our list of phases has no other structure of this formula, so none was compared.", "Nearly all the compounds of Fr from which the hull is built are copies of like elements' compounds, so a missing competing phase is likelier than usual.", "Francium has no stable isotope, so this crystal is radioactive.", "The gap of a halide in r²SCAN is typically 25 to 35% too narrow, by our tests.", "With spin–orbit coupling a gap in r²SCAN is usually too narrow, so it needn't be nearer the real one than the gap without."], "values": {"formation_energy_eV_per_atom": -2.772, "energy_above_hull_meV_per_atom": 7, "band_gap_eV": 5.27, "gap_is_direct": false, "least_direct_gap_eV": 5.31, "density_g_per_cm3": 6.47, "volume_Å3_per_atom": 28.12, "magnetic_order": "none", "formation_energy_with_spin_orbit_eV_per_atom": -2.776, "band_gap_with_spin_orbit_eV": 5.13, "least_direct_gap_with_spin_orbit_eV": 5.24, "dimensions_of_bonding": 3, "is_polar": false, "nearest_neighbours_Å": {"Rb–F": 2.9, "Fr–F": 3.02}, "neighbours": {"Fr1": "6 F (4 at 3.03 and 2 at 3.17 Å) [FrF₆ octahedron, angles 85 to 95°]", "Fr2": "6 F (2 at 3.02, 2 at 3.03 and 2 at 3.18 Å) [FrF₆ octahedron, angles 85 to 92°]", "Fr3": "6 F (4 at 3.06 and 2 at 3.07 Å) [FrF₆ octahedron, angles 85 to 92°]", "Rb": "6 F (4 at 2.90 and 2 at 2.91 Å) [RbF₆ octahedron]", "F1": "1 Rb at 2.91 Å and 5 Fr (2 at 3.02, 2 at 3.07 and 1 at 3.17 Å)", "F2": "1 Rb at 2.90 Å and 5 Fr (2 at 3.03, 2 at 3.06 and 1 at 3.18 Å)"}, "lowest_mixture_of_other_formulas": [{"formula": "FrF", "space_group": "Fm-3m", "share_of_atoms": 0.833, "formation_energy_eV_per_atom": -2.761, "structure_is_by_analogy": true}, {"formula": "RbF", "space_group": "Fm-3m", "share_of_atoms": 0.167, "formation_energy_eV_per_atom": -2.87, "structure_is_from": "the Materials Project"}], "energy_above_that_mixture_meV_per_atom": 7}, "structure": {"cell": {"a": 7.453, "b": 12.902, "c": 7.447, "beta": 109.54}, "sites": [["Fr", "2a", 0, 0, 0], ["Fr", "4g", 0, 0.3331, 0], ["Fr", "4h", 0, 0.1666, 0.5], ["Rb", "2d", 0, 0.5, 0.5], ["F", "4i", 0.2648, 0, 0.7432], ["F", "8j", 0.2383, 0.3419, 0.7406]], "relaxed_in": "r²SCAN", "before_relaxation": {"source": "a guess, made by putting other elements into another crystal's structure, with its cell estimated from like compounds, by learned potentials and a fit to DFT's volumes", "space_group": "C2/m", "cell": {"a": 7.497, "b": 12.976, "c": 7.492, "beta": 109.54}, "sites": [["Fr", "2a", 0, 0, 0], ["Fr", "4g", 0, 0.3331, 0], ["Fr", "4h", 0, 0.1663, 0.5], ["Rb", "2d", 0, 0.5, 0.5], ["F", "4i", 0.2607, 0, 0.7442], ["F", "8j", 0.242, 0.3394, 0.7436]]}}, "notes_on_the_results": {"notes": ["The relaxed crystal is itself among the listed phases, one built by analogy with a form of Cs₅RbF₆.", "No moments survive from a start with parallel spins.", "The band gap is indirect, from the zone-boundary point k = (0, 1, 0) to Γ. The least direct gap lies at Γ. Here k is in the reciprocal axes of the conventional cell."]}, "run_times": {"relaxation_and_ground_state": ["The learned potential PET-MAD, first guess at the structure, which DFT may not use (12 atoms): 6 s on 4 vCPUs (AMD EPYC).", "r²SCAN single point, 3 runs (12 atoms): from 19 s (3×3×3 k-mesh) to 38 s (3×3×3 k-mesh, spin-polarised) on 4 vCPUs (Intel Xeon), summing to 94 s.", "r²SCAN relaxation (12 atoms, 3×3×3 k-mesh, 5 steps): 44 s on 4 vCPUs (Intel Xeon).", "r²SCAN single point with band energies (12 atoms, 3×3×3 k-mesh, bands at 77 k-points): 15 s on 16 vCPUs (Intel Xeon).", "r²SCAN single point with band energies (12 atoms, 3×3×3 k-mesh, bands at 18 k-points): 31 s on 4 vCPUs (Intel Xeon).", "r²SCAN+SOC single point with band energies, 2 runs (12 atoms, 3×3×3 k-mesh): 41 s (bands at 11 k-points) and 11 min (with a search for the band edges over many further k-points) on 16 vCPUs (Intel Xeon).", "Together these used 3.4 vCPU-hours."]}}